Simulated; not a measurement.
{"series": "Single impacts of F at 5 eV on Si(100)-(2×1), with one Cl on each dimer atom, along the normal", "what_changes": "the aim", "about": "These values are gathered from the members' own records, and the series may have further members that aren't given here. A pair of members is compared in the methods that have both. The methods disagree on it if two put it in opposite orders, each by more than any stated margin, and it's otherwise too close to tell if one is within that margin. Signs are counted likewise. A percentage is null where the mean size is within the margin. Agreement between methods doesn't show that they're right.", "quantities": [{"quantity": "the share of its energy that the projectile takes away, in %", "methods_and_checks": ["Each value is from one trajectory of a neutral atom into a slab at rest, by Born–Oppenheimer dynamics in VASP in the functional that is named. It hasn't been checked against measurements. The periodic cells are small, which can change what leaves and the damage. Such cells were tested against much larger ones with Ar, on a learned potential. Where either cell lost an atom off its top, both lost as many in about 70%. The counts of broken bonds differed by 28% of their mean. Bonds are judged by distance."], "members": [{"member": "a point 0.1 Å from the highest Si atom", "note": "In r²SCAN: The F is reflected, but lacks 0.37 eV along the normal to get away, and so would fall back and probably bond, which wasn't followed. Nothing else leaves within 672 fs. No bond is left broken or new. Its own record lists a doubt.", "r²SCAN": 0.0}, {"member": "point 1 of an evenly scattered sequence", "note": "In r²SCAN: The F stays, and once relaxed lies 1.4 Å beneath the host's top, bonded to 2 Si (1.77 to 1.80 Å). Nothing leaves within 296 fs. Once relaxed, atoms of the slab that have moved by over 1 Å: none. The furthest move is 0.60 Å. Bonds between its remaining atoms that are broken: 1 Si–Si. New ones: none. Its own record lists a doubt.", "r²SCAN": 0.0}]}, {"quantity": "the projectile's greatest depth beneath the host's highest atom, in Å", "methods_and_checks": ["Each value is from one trajectory of a neutral atom into a slab at rest, by Born–Oppenheimer dynamics in VASP in the functional that is named. It hasn't been checked against measurements."], "members": [{"member": "a point 0.1 Å from the highest Si atom", "note": "Its own record lists a doubt.", "r²SCAN": -2.55}, {"member": "point 1 of an evenly scattered sequence", "note": "Its own record lists a doubt.", "r²SCAN": 1.24}]}, {"quantity": "the greatest kinetic energy of any of the slab's atoms, in eV", "methods_and_checks": ["Each value is from one trajectory of a neutral atom into a slab at rest, by Born–Oppenheimer dynamics in VASP in the functional that is named. It hasn't been checked against measurements."], "members": [{"member": "a point 0.1 Å from the highest Si atom", "note": "Its own record lists a doubt.", "r²SCAN": 2.66}, {"member": "point 1 of an evenly scattered sequence", "note": "Its own record lists a doubt.", "r²SCAN": 4.6}]}, {"quantity": "the potential energy at the step with the greatest force on the projectile, in eV", "methods_and_checks": ["Single points in VASP on structures from one r²SCAN trajectory for each member, counted from the slab at rest and the projectile far away. All the methods share those structures, and what an impact leaves is partly chance, so their agreement doesn't make a jump between members a trend. No such energy has been checked against a measurement."], "members": [{"member": "a point 0.1 Å from the highest Si atom", "note": "Its own record lists a doubt.", "r²SCAN": 2.3, "r²SCAN+rVV10": 2.23, "PBEsol": 1.5, "RPBE": 2.36}, {"member": "point 1 of an evenly scattered sequence", "note": "Its own record lists a doubt.", "r²SCAN": 2.21, "r²SCAN+rVV10": 2.12, "PBEsol": 1.46, "RPBE": 2.63}], "agreement": {"margin": 0.2, "all methods": {"on_each_member's_sign": {"agree": 2, "disagree": 0}, "on_each_pair's_order": {"agree": 0, "disagree": 0, "too_close_to_tell": 1}}, "r²SCAN+rVV10 against r²SCAN": {"on_each_member's_sign": {"agree": 2, "disagree": 0}, "on_each_pair's_order": {"agree": 0, "disagree": 0, "too_close_to_tell": 1}, "mean_difference": -0.08, "mean_absolute_difference_as_percent_of_the_mean_size": 3.5, "mean_absolute_difference_in_changes_between_members_as_percent_of_their_mean_size": null}, "PBEsol against r²SCAN": {"on_each_member's_sign": {"agree": 2, "disagree": 0}, "on_each_pair's_order": {"agree": 0, "disagree": 0, "too_close_to_tell": 1}, "mean_difference": -0.775, "mean_absolute_difference_as_percent_of_the_mean_size": 34.4, "mean_absolute_difference_in_changes_between_members_as_percent_of_their_mean_size": null}, "RPBE against r²SCAN": {"on_each_member's_sign": {"agree": 2, "disagree": 0}, "on_each_pair's_order": {"agree": 0, "disagree": 0, "too_close_to_tell": 1}, "mean_difference": 0.24, "mean_absolute_difference_as_percent_of_the_mean_size": 10.6, "mean_absolute_difference_in_changes_between_members_as_percent_of_their_mean_size": null}}}]}